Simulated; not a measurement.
{"formula": "Ti3V2Mo3", "space_group": "Immm", "property": "Bader charges", "method": {"name": "r²SCAN, with Bader's analysis of the density", "program": "our DFT code", "known_error": "In our tests on over 100 crystals, our DFT code's and VASP's mean charges of an element differed by 0.01 e in the median, and by about 0.3 e at most, in perchlorates, where our DFT code's match a calculation with all the electrons."}, "notes": ["A Bader charge is not an oxidation state: in a salt it's usually smaller, and in an alloy it also counts how the atoms share the space.", "Our own script averages the atoms' charges, and gives any maximum of the density on a bond between two like atoms of a non-metal or metalloid to those atoms.", "Electrons between the atoms, as in an electride, count as an atom's unless the density has a maximum there."], "values": {"mean_charges_e": {"Ti": 1.06, "V": 0.25, "Mo": -1.23}, "mean_basin_volumes_Å3": {"Ti": 10.8, "V": 13.2, "Mo": 21.2}}, "structure": {"cell": {"a": 3.158, "b": 4.582, "c": 16.914}, "sites": [["Ti", "2a", 0, 0, 0], ["Ti", "4j", 0.5, 0, 0.3755], ["V", "4i", 0, 0, 0.2438], ["Mo", "2c", 0.5, 0.5, 0], ["Mo", "4j", 0.5, 0, 0.1346]], "relaxed_in": "r²SCAN", "starting_structure": "a calculated one from the Alexandria database"}, "ground_state": {"method": "r²SCAN", "program": "our DFT code", "energy_above_hull_meV_per_atom": 60, "magnetic_order": "none"}, "run_times": {"this_property": ["Our DFT code, r²SCAN single point with Bader charges (8 atoms, 768 k-points): 44 s on 4 vCPUs (AMD EPYC)."]}}